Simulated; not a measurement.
{"material": "amorphous SiO₂/largely crystalline HfO₂ with an oxide layer of 75% Pb and 25% Sr", "family": "dipole layers between amorphous silica and largely crystalline hafnia", "design": {"dopant": "Pb", "codopant": "Sr", "share": 25}, "added_cations_1e14_per_cm2": {"Pb": 5.44, "Sr": 1.81}, "method": "Learned potentials made this structure. NEP89 quenched the two films, and PET-MAD relaxed them, and then, with every mass set to 25 u, melted the middle of the stack at 5000 K, held it at 3200 K for 4.5 ps, cooled it to 1400 K in 9 ps and then to 100 K, and relaxed it. r²SCAN at 500 eV (PAW, Γ point, dipole correction) then relaxed it for up to 12 steps, towards 0.12 eV/Å. Atoms tagged 0 stayed where the potentials put them, and those tagged 2 moved as one body. The undoped stacks' and crystalline oxides' values were calculated beforehand in the DFT code, with the same PAW files. A threshold shift is the vacuum step of a blank, which is the same stack with a layer of HfO₂, less this stack's.", "check_against_measurements": "This method missed its check: for six elements, differences between mean shifts were 0.32 V off, where 0.25 was allowed and predicting no change gives 0.44. That supports a large change's direction, and not its size. The other quantities are unchecked. No measured shift was compared for Pb. Measured with Sr alone, in other stacks: the most negative of five caps of unknown dose (Kirsch et al., Applied Physics Letters, 2008), whose shifts were 0.25 to 0.6 V in size (Sivasubramani et al., VLSI Symposium 2007).", "limits": "There is no silicon channel, gate metal or fixed charge, and the layer was put at the interface by hand. The potentials have no explicit long-range electrostatics. PET-MAD's energies favour large dipoles more than r²SCAN's do, so it probably exaggerates differences between layers. The slab's free faces can set its gap. The melt's height is fixed by an assumed volume for each oxide, which the added thickness mostly repeats.", "note": "This is one small glass. Its step scatters from glass to glass by 0.6 to 1.2 V, depending on the layer, so only the mean of many is a prediction. A state's shares are as the DFT code divides it among the atoms, and another division would give other shares.", "zero_of_the_shifts": "The blank only adds HfO₂ to HfO₂, which should shift nothing, yet its vacuum step lies 0.26 ± 0.05 V from that of the stack with no layer, for an unknown cause. So the zero of these shifts is unsure by about that much, and those from the blank were mostly more negative than the measured ones.", "threshold_shift_of_all_cells_V": {"mean": -1.01, "standard_error": 0.082, "cells": 128, "mean_from_the_stack_with_no_layer": -0.745}, "r2SCAN": {"vacuum_step_hafnia_less_silica_eV": -1.3, "slab_gap_eV": 2.831, "highest_filled_state_shares": {"Si": 0.07, "O": 0.93, "Hf": 0.0, "Pb": 0.0, "Sr": 0.0}, "lowest_empty_state_shares": {"Si": 0.01, "O": 0.35, "Hf": 0.05, "Pb": 0.58, "Sr": 0.0}, "threshold_shift_V": -0.553, "largest_force_left_eV_per_angstrom": 0.1, "dopants": {"Pb": {"effective_coordination_number": 3.41, "oxygen_bond_angstrom": 2.337, "share_of_its_oxygens_on_Si": 0.65, "share_of_its_oxygens_on_Hf": 0.35}, "Sr": {"effective_coordination_number": 4.98, "oxygen_bond_angstrom": 2.544, "share_of_its_oxygens_on_Si": 0.7, "share_of_its_oxygens_on_Hf": 0.5}}, "Si_O_Si_bridges": 40, "oxygens_on_one_Si": 15, "O_O_bonds": 0}, "structure_from_the_learned_potentials": {"cell_angstrom": [10.5, 10.5, 30.0], "elements": "Si Si Si O O O O O Si O O O O O O O O O Si O Si O O O Si O O O O O Si O Si O O Si Si O Si Si Si O O O Si O O O Si O O Si O Si Si O O O O O O O O Si O O O Si Si O Si Si Hf O O Hf Hf O Hf O O O O O O Hf O Hf O Hf Hf O O Hf Hf O O O O Hf O O Hf O O O O Hf Hf Hf O Hf O O O O O Hf O O O O O Hf O Hf Hf O Hf O O O Hf O Hf O O O O O Hf O O O O Pb Pb O Pb O Pb Pb O O O Sr O Pb O Sr", "tags": "1010001100100101101101001010101101011000111101100110110100011001010110001221222122211212222212121222111211211122111121211121212211112222212111211111111111111111", "positions_angstrom": [[4.342, 7.037, 11.326], [5.356, 6.507, 6.112], [5.461, 1.831, 9.474], [4.18, 5.397, 5.951], [1.628, 4.806, 5.879], [1.114, 8.47, 8.046], [4.587, 2.888, 10.324], [3.291, 10.33, 15.018], [8.049, 5.33, 6.324], [6.78, 2.412, 8.776], [7.874, 2.952, 11.303], [6.089, 2.103, 6.26], [2.906, 4.525, 8.175], [0.083, 3.001, 12.74], [0.042, 10.028, 6.247], [6.306, 0.891, 10.558], [2.901, 7.757, 11.55], [6.75, 5.894, 5.518], [2.612, 5.671, 9.309], [2.708, 3.454, 12.027], [1.043, 8.726, 6.454], [5.227, 7.83, 10.183], [2.514, 9.02, 5.894], [9.442, 9.755, 8.58], [0.07, 1.781, 9.81], [4.476, 9.098, 7.798], [2.004, 1.458, 13.566], [7.927, 3.803, 6.832], [1.361, 9.194, 13.047], [8.487, 1.21, 7.029], [9.02, 4.067, 10.933], [1.305, 1.497, 10.888], [0.017, 8.71, 9.204], [0.419, 6.917, 12.322], [3.513, 2.834, 6.238], [1.484, 2.406, 12.281], [7.849, 1.309, 11.147], [0.571, 7.324, 5.793], [4.574, 1.642, 6.611], [4.758, 7.742, 8.632], [2.107, 0.924, 15.213], [9.214, 0.984, 10.318], [2.596, 9.429, 19.933], [7.585, 2.926, 14.614], [0.358, 5.767, 6.232], [10.227, 3.329, 10.092], [0.78, 9.035, 10.579], [5.62, 6.753, 7.694], [9.351, 6.058, 8.758], [8.987, 5.069, 12.239], [8.569, 5.071, 9.759], [4.083, 9.208, 6.217], [1.357, 5.741, 10.178], [9.67, 6.296, 13.129], [9.804, 0.37, 7.451], [9.612, 7.428, 9.538], [4.896, 7.964, 5.492], [0.142, 5.61, 7.853], [4.504, 1.344, 8.216], [7.87, 0.613, 12.596], [10.151, 5.602, 14.504], [0.369, 1.413, 8.156], [4.37, 0.25, 5.793], [4.157, 3.941, 11.489], [9.456, 5.36, 5.497], [8.548, 7.43, 13.387], [3.315, 7.041, 8.798], [1.322, 8.123, 11.825], [7.42, 1.9, 15.897], [8.207, 6.273, 7.644], [3.06, 4.377, 6.552], [7.349, 2.369, 7.24], [2.642, 3.27, 17.882], [9.915, 5.206, 24.451], [6.418, 8.013, 24.506], [3.112, 7.621, 19.226], [1.169, 9.164, 24.076], [9.917, 10.456, 24.452], [8.166, 3.913, 24.08], [2.752, 3.868, 20.036], [1.167, 7.694, 22.685], [1.165, 5.17, 22.493], [2.916, 5.206, 24.447], [6.193, 0.895, 15.577], [4.967, 8.599, 19.666], [2.917, 1.33, 22.977], [3.179, 4.787, 16.691], [8.169, 9.163, 24.08], [6.414, 2.763, 24.507], [6.416, 1.327, 22.982], [1.166, 3.914, 24.075], [8.164, 2.442, 22.694], [8.24, 6.176, 18.785], [2.918, 6.58, 22.977], [8.254, 4.955, 20.442], [4.675, 10.419, 22.494], [10.234, 9.501, 19.839], [2.918, 8.016, 24.502], [4.672, 5.17, 22.495], [4.667, 3.914, 24.077], [4.699, 3.406, 18.538], [2.512, 2.113, 16.215], [1.18, 0.413, 20.296], [8.168, 7.693, 22.691], [5.128, 7.063, 12.692], [3.124, 7.829, 17.301], [8.166, 5.167, 22.497], [6.46, 7.336, 19.046], [9.694, 7.705, 19.062], [9.998, 0.249, 17.401], [4.67, 7.694, 22.689], [9.915, 1.328, 22.98], [2.983, 6.278, 20.83], [6.18, 7.51, 17.136], [8.777, 0.994, 15.981], [7.864, 8.641, 19.707], [8.166, 10.418, 22.497], [4.469, 10.428, 20.342], [6.416, 5.204, 24.454], [4.697, 6.068, 18.874], [1.05, 4.388, 18.18], [6.413, 6.21, 20.854], [1.165, 10.419, 22.493], [6.357, 2.137, 18.87], [9.92, 8.015, 24.503], [8.375, 10.468, 20.389], [4.671, 9.164, 24.078], [1.165, 2.443, 22.686], [1.05, 5.048, 20.161], [8.239, 0.886, 18.643], [6.607, 3.683, 20.197], [9.847, 6.484, 20.844], [6.418, 6.577, 22.981], [4.668, 2.444, 22.688], [9.916, 6.579, 22.979], [6.417, 10.454, 24.456], [2.918, 10.456, 24.446], [9.899, 1.206, 20.942], [2.915, 2.766, 24.501], [4.939, 0.718, 18.583], [4.606, 4.724, 20.337], [0.978, 1.185, 18.468], [9.917, 2.765, 24.504], [1.104, 6.884, 18.985], [0.697, 0.27, 15.682], [1.526, 6.351, 16.535], [5.952, 1.798, 13.437], [2.983, 1.235, 20.872], [5.345, 5.189, 16.783], [9.903, 3.94, 20.326], [10.013, 3.446, 14.832], [3.373, 10.078, 12.82], [7.144, 2.842, 17.193], [6.432, 0.881, 20.737], [9.795, 8.787, 17.334], [9.453, 9.738, 13.935], [3.972, 5.454, 10.701], [6.669, 5.813, 13.613], [5.253, 4.114, 12.624], [4.885, 9.546, 16.658]]}, "structure_after_r2SCAN": {"cell_angstrom": [10.5, 10.5, 30.0], "elements": "Si Si Si O O O O O Si O O O O O O O O O Si O Si O O O Si O O O O O Si O Si O O Si Si O Si Si Si O O O Si O O O Si O O Si O Si Si O O O O O O O O Si O O O Si Si O Si Si Hf O O Hf Hf O Hf O O O O O O Hf O Hf O Hf Hf O O Hf Hf O O O O Hf O O Hf O O O O Hf Hf Hf O Hf O O O O O Hf O O O O O Hf O Hf Hf O Hf O O O Hf O Hf O O O O O Hf O O O O Pb Pb O Pb O Pb Pb O O O Sr O Pb O Sr", "tags": "1010001100100101101101001010101101011000111101100110110100011001010110001221222122211212222212121222111211211122111121211121212211112222212111211111111111111111", "positions_angstrom": [[4.399, 7.025, 11.31], [5.356, 6.507, 6.112], [5.475, 1.815, 9.471], [4.18, 5.397, 5.951], [1.628, 4.806, 5.879], [1.114, 8.47, 8.046], [4.611, 2.865, 10.336], [3.458, 10.289, 14.899], [8.049, 5.33, 6.324], [6.78, 2.412, 8.776], [7.91, 2.935, 11.288], [6.089, 2.103, 6.26], [2.906, 4.525, 8.175], [0.165, 2.953, 12.795], [0.042, 10.028, 6.247], [6.337, 0.87, 10.533], [2.966, 7.755, 11.522], [6.75, 5.894, 5.518], [2.638, 5.663, 9.322], [2.749, 3.489, 12.012], [1.043, 8.726, 6.454], [5.268, 7.823, 10.164], [2.514, 9.02, 5.894], [9.442, 9.755, 8.58], [0.109, 1.786, 9.806], [4.476, 9.098, 7.798], [2.168, 1.455, 13.508], [7.927, 3.803, 6.832], [1.451, 9.214, 12.999], [8.487, 1.21, 7.029], [9.046, 4.06, 10.915], [1.354, 1.509, 10.873], [0.017, 8.71, 9.204], [0.557, 6.874, 12.384], [3.513, 2.834, 6.238], [1.559, 2.408, 12.272], [7.885, 1.291, 11.12], [0.571, 7.324, 5.793], [4.574, 1.642, 6.611], [4.758, 7.742, 8.632], [2.298, 0.9, 15.131], [9.258, 0.982, 10.303], [2.838, 9.364, 19.845], [7.745, 2.869, 14.541], [0.358, 5.767, 6.232], [10.268, 3.331, 10.101], [0.79, 8.998, 10.581], [5.62, 6.753, 7.694], [9.351, 6.058, 8.758], [9.074, 5.061, 12.209], [8.575, 5.052, 9.742], [4.083, 9.208, 6.217], [1.372, 5.736, 10.174], [9.754, 6.276, 13.12], [9.804, 0.37, 7.451], [9.607, 7.427, 9.539], [4.896, 7.964, 5.492], [0.142, 5.61, 7.853], [4.504, 1.344, 8.216], [7.908, 0.59, 12.562], [10.161, 5.581, 14.514], [0.369, 1.413, 8.156], [4.37, 0.25, 5.793], [4.205, 3.946, 11.482], [9.456, 5.36, 5.497], [8.647, 7.434, 13.319], [3.315, 7.041, 8.798], [1.387, 8.104, 11.816], [7.582, 1.823, 15.805], [8.207, 6.273, 7.644], [3.06, 4.377, 6.552], [7.349, 2.369, 7.24], [2.879, 3.224, 17.804], [10.161, 5.156, 24.348], [6.665, 7.962, 24.404], [3.349, 7.566, 19.122], [1.415, 9.114, 23.973], [10.163, 10.406, 24.35], [8.412, 3.863, 23.978], [2.985, 3.836, 19.949], [1.413, 7.644, 22.582], [1.412, 5.119, 22.39], [3.162, 5.156, 24.344], [6.318, 0.87, 15.491], [5.198, 8.561, 19.525], [3.163, 1.28, 22.874], [3.413, 4.739, 16.616], [8.415, 9.113, 23.977], [6.66, 2.713, 24.405], [6.662, 1.277, 22.879], [1.412, 3.864, 23.972], [8.411, 2.392, 22.591], [8.475, 6.139, 18.672], [3.164, 6.53, 22.874], [8.484, 4.926, 20.34], [4.921, 10.369, 22.392], [10.467, 9.417, 19.804], [3.164, 7.966, 24.4], [4.918, 5.12, 22.392], [4.913, 3.863, 23.975], [4.941, 3.363, 18.472], [2.753, 2.06, 16.144], [1.419, 0.343, 20.197], [8.414, 7.643, 22.588], [5.195, 7.034, 12.667], [3.329, 7.794, 17.196], [8.412, 5.116, 22.394], [6.698, 7.3, 18.913], [9.932, 7.658, 18.961], [10.197, 0.214, 17.301], [4.916, 7.644, 22.586], [10.161, 1.277, 22.877], [3.233, 6.242, 20.729], [6.394, 7.481, 17.011], [8.908, 0.875, 15.876], [8.093, 8.605, 19.58], [8.412, 10.367, 22.395], [4.704, 10.372, 20.243], [6.662, 5.154, 24.351], [4.938, 6.023, 18.762], [1.271, 4.308, 18.096], [6.644, 6.183, 20.742], [1.411, 10.369, 22.39], [6.588, 2.084, 18.807], [10.166, 7.965, 24.4], [8.621, 10.41, 20.299], [4.917, 9.114, 23.975], [1.411, 2.392, 22.583], [1.273, 4.992, 20.054], [8.481, 0.846, 18.561], [6.85, 3.65, 20.112], [10.086, 6.439, 20.739], [6.664, 6.527, 22.878], [4.914, 2.394, 22.585], [10.162, 6.528, 22.876], [6.664, 10.404, 24.353], [3.164, 10.406, 24.343], [10.145, 1.152, 20.839], [3.161, 2.716, 24.398], [5.167, 0.685, 18.498], [4.85, 4.691, 20.242], [1.2, 1.105, 18.371], [10.163, 2.715, 24.402], [1.341, 6.818, 18.862], [0.872, 0.288, 15.594], [1.774, 6.316, 16.424], [6.029, 1.819, 13.398], [3.218, 1.179, 20.765], [5.587, 5.119, 16.702], [10.121, 3.902, 20.228], [10.116, 3.435, 14.883], [3.46, 10.091, 12.679], [7.355, 2.76, 17.111], [6.671, 0.831, 20.645], [10.04, 8.755, 17.253], [9.556, 9.754, 13.852], [4.007, 5.449, 10.674], [6.788, 5.832, 13.571], [5.314, 4.14, 12.596], [5.053, 9.518, 16.569]]}, "run_times": ["melt and quench of 2 cells with the learned potential PET-MAD, 64 runs (160 atoms): 2,044 to 4,398 s each on 4 vCPUs (AMD EPYC, Intel Xeon).", "r²SCAN relaxation, 128 runs (160 atoms): 132 to 1,260 s each on 16 vCPUs (AMD EPYC, Intel Xeon).", "HSE06 single point, 4 runs (160 atoms): 402 to 963 s each on 16 vCPUs (AMD EPYC, Intel Xeon)."]}